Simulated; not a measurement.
{"formula": "Cu3PdCl8", "space_group": "C2/m", "property": "relaxed structure and formation energy", "method": {"name": "r²SCAN+U+rVV10 (U = 3 eV on Cu)", "program": "dft", "known_error": "On oxides, oxysalts and halides of mono- and divalent Cu in our tests, each left out of the fit of its elements' energies, it missed measured formation enthalpies by 0.02 eV per atom on average. Its competing phases and elements may have used any of our builds. Put on one zero, their energies agreed within 0.13 meV per atom in nine of ten, but about one magnetic run in fifty ended in another state."}, "notes": ["The hull is built from a list of measured and predicted phases of these elements, in the same method. Most of those were relaxed by a learned potential and then loosely by DFT, which in a few left the potential's cell as it was.", "The energies of the metals with a U, and of O₂, F₂ and Cl₂, each have a shift that is fitted to measured formation enthalpies.", "A label such as Cu1 counts that element's sites, in the structure's order.", "The formation energy is relative to Cu's fitted energy, fcc Pd (ferromagnetic in r²SCAN+rVV10, unlike the real metal; the moments lower that metal by about 10 meV per Pd atom) and Cl₂'s fitted energy.", "Our list of phases has no other structure of this formula, so none was compared.", "Its gap is called direct or indirect in the zone of the magnetic cell, which is twice as large as the crystal's primitive cell and folds its bands.", "In our tests on five chlorides and bromides, the gap in r²SCAN with a U was up to 1.5 eV too narrow.", "r²SCAN+U+rVV10 can choose the wrong magnetic order, or give one to a crystal that really has none.", "Where Cu is beyond divalent, the gap and the moments can be false: r²SCAN with a U gave both to LaCuO₃, whose films are paramagnetic metals (Wang et al., arXiv:2504.07369, 2025)."], "caution": "Some of these results are doubtful; see the notes after them.", "structure": {"cell": {"a": 13.261, "b": 6.62, "c": 6.747, "beta": 117.4}, "sites": [["Cu", "2a", 0, 0, 0], ["Cu", "4f", 0.25, 0.25, 0.5], ["Pd", "2b", 0, 0.5, 0], ["Cl", "4i", 0.229, 0, 0.7088], ["Cl", "4i", 0.2526, 0, 0.2677], ["Cl", "8j", -0.0024, 0.2474, 0.2331]], "relaxed_in": "r²SCAN+U+rVV10 (U = 3 eV on Cu)", "before_relaxation": {"source": "a calculated one from the Alexandria database", "space_group": "C2/m", "cell": {"a": 15.005, "b": 6.679, "c": 7.161, "beta": 112.41}, "sites": [["Cu", "2a", 0, 0, 0], ["Cu", "4f", 0.25, 0.25, 0.5], ["Pd", "2b", 0, 0.5, 0], ["Cl", "4i", 0.2284, 0, 0.6944], ["Cl", "4i", 0.266, 0, 0.2984], ["Cl", "8j", 0.0084, 0.2456, 0.2268]]}}, "values": {"formation_energy_eV_per_atom": -0.71, "energy_above_hull_meV_per_atom": 15, "band_gap_eV": 0.62, "gap_is_direct": false, "least_direct_gap_eV": 0.66, "density_g_per_cm3": 3.67, "volume_Å3_per_atom": 21.91, "magnetic_order": "antiferromagnetic", "kind_of_order_is_decided_in_this_method": true, "net_moment_μB_per_formula_unit": 0.0, "dimensions_of_bonding": 1, "is_polar": false, "nearest_neighbours_Å": {"Cu–Cl": 2.27, "Pd–Cl": 2.31}, "neighbours": {"Cu1": "6 Cl (4 at 2.28 and 2 at 2.99 Å)", "Cu2": "6 Cl (2 at 2.27, 2 at 2.29 and 2 at 2.98 Å)", "Pd": "6 Cl (4 at 2.31 and 2 at 3.21 Å) [PdCl₄ square]", "Cl1": "2 Cu at 2.27 Å (94° apart) and 1 Pd at 3.21 Å", "Cl2": "3 Cu (2 at 2.29 and 1 at 2.99 Å, the nearest two 93° apart)", "Cl3": "2 Cu at 2.28 and 2.98 Å and 1 Pd at 2.31 Å"}, "shortest_distances_of_other_pairs_Å": {"Cu–Cu": 3.31, "Cu–Pd": 3.31}, "lowest_mixture_of_other_formulas": [{"formula": "CuCl2", "space_group": "C2/m", "share_of_atoms": 0.75, "formation_energy_eV_per_atom": -0.754, "structure_is_from": "the Materials Project"}, {"formula": "PdCl2", "space_group": "P2_1/c", "share_of_atoms": 0.25, "formation_energy_eV_per_atom": -0.637, "structure_is_from": "the Materials Project"}], "energy_above_that_mixture_meV_per_atom": 15}, "notes_on_the_results": {"notes": ["DFT reaches this structure both by itself and after a learned potential has taken the relaxation's first steps. No distortion of lower symmetry was looked for, except any that an order of spins or orbitals brings, so the crystal may be unstable against one.", "Through its 6 Cl, each Cu shares edges with 4 Cu and 2 Pd. Through its 6 Cl, Pd shares edges with 6 Cu.", "The strongest bonds, judged by their lengths, form chains, and the shortest contact between those is Cu–Cl at 2.98 Å.", "In its magnetic order, a distortion shifts atoms by up to 0.01 Å, which is averaged out in the structure that is given. Before that averaging, Cu1 has 6 Cl (4 at 2.28, 1 at 2.97 and 1 at 3.00 Å).", "Occupations of the d shells' natural orbitals, out of 1 for each spin, with U = 3 eV on Cu: Cu1, majority 1.00 × 3, 0.99 × 2 and minority 1.00 × 3, 0.99, 0.45; Cu2, majority 1.00 × 3, 0.99 × 2 and minority 1.00 × 3, 0.99, 0.47.", "The electrons with a U may settle in several states, and this is the lowest that a search found in this cell."]}, "run_times": {"relaxation_and_ground_state": ["The learned potential PET-MAD, first guess at the structure, which DFT may not use (12 atoms): 14 s on 4 vCPUs (AMD EPYC).", "r²SCAN+U+rVV10 single point, 9 runs (12 atoms): from 11 s (48 k-points, light settings) to 30 s (32 k-points, spin-polarised) on 4 vCPUs (Intel Xeon), summing to 3.1 min.", "r²SCAN+U+rVV10 single point, 21 runs (spin-polarised): from 5 s (12 atoms, 72 k-points, light settings) to 83 s (24 atoms, 36 k-points, light settings) on 16 vCPUs, summing to 6.3 min.", "r²SCAN+U+rVV10 search for the lowest filling of the orbitals, 2 runs (12 atoms, spin-polarised, light settings): 26 s (12 k-points) and 29 s (10 k-points) on 4 vCPUs (Intel Xeon).", "r²SCAN+U+rVV10 search for the lowest filling of the orbitals (24 atoms, 8 k-points, spin-polarised, light settings): 21 s on 16 vCPUs (Intel Xeon).", "r²SCAN+U+rVV10 relaxation, 5 runs (spin-polarised): from 7 s (12 atoms, 36 k-points, 2 steps) to 66 s (24 atoms, 72 k-points, 5 steps) on 16 vCPUs, summing to 2.0 min.", "r²SCAN+U+rVV10 single point with band energies, 2 runs (24 atoms, 72 k-points, spin-polarised): 60 s (bands at 51 k-points) and 3.4 min (bands at 143 k-points) on 16 vCPUs.", "Together these used 3.8 vCPU-hours."]}}